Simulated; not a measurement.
{"material": "LuPt2Si", "space_group": "Pnma (62)", "method": "Plane-wave PAW DFT in our DFT code, on a perfect, fully ordered crystal, which may really be disordered, or stable only at another pressure or temperature. The main method, r²SCAN, relaxed it at 0 K within its space group, and searched its primitive cell for a lower electronic or magnetic state. Its Fermi surface is in r²SCAN, PBEsol, LAK (the meta-GGA of Lebeda, Aschebrock and Kümmel), HSE06 and r²SCAN with spin–orbit coupling, all from that structure and any moments, with no further search. Spin–orbit coupling is left out unless it's named. The interpolated bands were cut into sheets at a row of energies, for a thermal mean at 295 K, and Chambers's formula was summed over the electrons' semiclassical orbits on them, without magnetic breakdown. Except in any section on phonons, the scattering isn't calculated. Every state is assumed to have either the same mean free path λ or the same relaxation time, whose size then cancels from the weak-field Hall coefficient.", "definitions": "The Hall tensor R is that of E = (R B) × J, and is negative for electrons. Its mean is a third of its trace. The Hall density is 1/|eR|, from that mean, and counts the carriers only for a single round pocket. ρλ is the resistivity times an equal path, and its mean is that of the mean conductivity. The Hall mobility is the size of the mean R over the mean resistivity, so in an anisotropic metal it mixes directions. It's left out where the anisotropy is extreme, or puts it above the mobility for every choice of axes. The ballistic conductance is per area of the named plane. x lies along a, y in the plane of a and b, and z at right angles to both.", "tests": "Our tests, as shares of a Hall tensor's largest component (or of 0.5e-10 m³/C, if that is more), for assumed scattering: in the main method, finer meshes and sheets moved about 4,000 metals' tensors at 0 K by a median 0.3%, about one in 100 by over 10%, and the worst by 56%. Our own sum over the triangles stands in for the orbits where the usual sheets failed, where ρλ differs over tenfold between directions, or where the tensors at 0 and 295 K lie very far apart. In PBEsol, VASP with BoltzTraP2 repeated 131 cells of up to 8 atoms within a median 2.5% for equal paths and 5% for equal times, though a tenth were over about 20% off, and the worst 73%. The finer settings moved the mean transverse magnetoresistance at 100 T nm by a median 0.3% of itself and up to 20%, where it's over 0.001%. HSE06's k-mesh is twice as coarse as the others', and neither it nor the phonons' meshes were tested.", "lab_check": "Our Hall coefficients missed their lab check, which was fixed beforehand for equal paths. In 15 nonmagnetic compounds at room temperature, two of them silicides and none an aluminide, the main method's differed from the measured ones by a median 59%, with one sign wrong, and 5 of 14 elements' signs were wrong too. For equal times the compounds' differed by 57%, with no sign wrong. With the phonons' own scattering they differed by 39%, with no sign wrong, in the 14 that gave a value. Most of the measurements are of films or were read off figures, and three doubtful ones were left out. Other studies of three of our worst misses, which we looked for only afterwards, differ from those used by up to tenfold and lie nearer to ours, so these figures may overstate our errors up to twofold.", "with_the_phonons'_scattering": "Its phonons weren't calculated, so its stability is unchecked too.", "Hall_coefficient_at_295_K_for_assumed_scattering_1e-10_m3_C": {"r²SCAN": {"equal_mean_free_paths": {"field along a": -2.63, "field along b": -6.27, "field along c": -2.01, "mean": -3.64}, "equal_relaxation_times": {"field along a": -3.74, "field along b": -3.35, "field along c": -1.88, "mean": -2.99}}, "PBEsol": {"equal_mean_free_paths": {"field along a": -2.54, "field along b": -6.1, "field along c": -2.22, "mean": -3.62}, "equal_relaxation_times": {"field along a": -4.17, "field along b": -3.08, "field along c": -1.91, "mean": -3.05}}, "LAK": {"equal_mean_free_paths": {"field along a": -2.23, "field along b": -6.07, "field along c": -1.35, "mean": -3.22}, "equal_relaxation_times": {"field along a": -3.73, "field along b": -3.35, "field along c": -1.36, "mean": -2.81}}, "HSE06": {"equal_mean_free_paths": {"field along a": -3.06, "field along b": -7.3, "field along c": -2.69, "mean": -4.35}, "equal_relaxation_times": {"field along a": -3.73, "field along b": -2.3, "field along c": -1.86, "mean": -2.63}}, "r²SCAN with spin–orbit coupling": {"equal_mean_free_paths": {"field along a": -0.914, "field along b": -7.76, "field along c": -2.66, "mean": -3.78}, "equal_relaxation_times": {"field along a": -2.21, "field along b": -5.47, "field along c": -0.953, "mean": -2.88}}}, "its_mean_for_equal_paths": {"sign": "All 5 methods with a value have it negative, though they share that assumption.", "range_across_methods_1e-10_m3_C": 1.13, "as_percent_of_their_mean_size": 30.0}, "from_that_mean": {"r²SCAN": {"sign": "as of electrons", "Hall_density_1e22_per_cm3": 1.72, "Hall_density_per_atom": 0.289, "Hall_mobility_for_each_nm_of_path_cm2_V_s": 1.63}, "PBEsol": {"sign": "as of electrons", "Hall_density_1e22_per_cm3": 1.72, "Hall_density_per_atom": 0.29, "Hall_mobility_for_each_nm_of_path_cm2_V_s": 1.62}, "LAK": {"sign": "as of electrons", "Hall_density_1e22_per_cm3": 1.94, "Hall_density_per_atom": 0.327, "Hall_mobility_for_each_nm_of_path_cm2_V_s": 1.46}, "HSE06": {"sign": "as of electrons", "Hall_density_1e22_per_cm3": 1.43, "Hall_density_per_atom": 0.241, "Hall_mobility_for_each_nm_of_path_cm2_V_s": 1.88}, "r²SCAN with spin–orbit coupling": {"sign": "as of electrons", "Hall_density_1e22_per_cm3": 1.65, "Hall_density_per_atom": 0.278, "Hall_mobility_for_each_nm_of_path_cm2_V_s": 1.5}}, "by_band_in_r²SCAN_for_equal_paths": {"about": "The bands near the Fermi level, upwards in energy, but for those with next to no part. Two that a screw axis sticks together on a face of the zone count as one.", "bands": [{"percent_of_the_conductivity": 42.9, "part_of_the_mean_Hall_coefficient_1e-10_m3_C": 3.42}, {"percent_of_the_conductivity": 57.1, "part_of_the_mean_Hall_coefficient_1e-10_m3_C": -7.06}]}, "magnetoresistance": {"about": "The rise of the resistivity in a field, in % and to no finer than 0.001, for equal paths. It depends only on the field times the path. A mean is over fields and currents along x, y and z. These values have no lab check.", "transverse_mean": {"r²SCAN": {"100 T nm": 1.7, "1000 T nm": 44.0}, "PBEsol": {"100 T nm": 1.8, "1000 T nm": 45.0}, "LAK": {"100 T nm": 1.8, "1000 T nm": 43.0}, "HSE06": {"100 T nm": 1.9, "1000 T nm": 45.0}, "r²SCAN with spin–orbit coupling": {"100 T nm": 2.3, "1000 T nm": 59.0}}, "longitudinal_mean": {"r²SCAN": {"100 T nm": 1.2, "1000 T nm": 33.0}, "PBEsol": {"100 T nm": 1.2, "1000 T nm": 33.0}, "LAK": {"100 T nm": 1.3, "1000 T nm": 34.0}, "HSE06": {"100 T nm": 1.4, "1000 T nm": 35.0}, "r²SCAN with spin–orbit coupling": {"100 T nm": 0.83, "1000 T nm": 20.0}}, "in_r²SCAN_at_100_T_nm": {"field along x": {"current along x": 2.1, "current along y": 2.0, "current along z": 2.3}, "field along y": {"current along x": 2.7, "current along y": 1.1, "current along z": 1.1}, "field along z": {"current along x": 1.6, "current along y": 0.73, "current along z": 0.54}}}, "Fermi_surface": {"r²SCAN": {"rho_lambda_1e-16_ohm_m2": {"along a": 35.6, "along b": 19.2, "along c": 18.4, "mean": 22.3}, "mean_speed_1e5_m_s": 4.52, "ballistic_conductance_1e15_S_m2": {"(001)": 0.391, "(100)": 0.25, "(010)": 0.385, "(110)": 0.312, "(101)": 0.344, "(011)": 0.36, "(111)": 0.341}}, "PBEsol": {"rho_lambda_1e-16_ohm_m2": {"along a": 34.6, "along b": 19.3, "along c": 18.6, "mean": 22.3}, "mean_speed_1e5_m_s": 4.3, "ballistic_conductance_1e15_S_m2": {"(001)": 0.387, "(100)": 0.253, "(010)": 0.383, "(110)": 0.314, "(101)": 0.344, "(011)": 0.36, "(111)": 0.341}}, "LAK": {"rho_lambda_1e-16_ohm_m2": {"along a": 36.0, "along b": 18.8, "along c": 18.1, "mean": 22.0}, "mean_speed_1e5_m_s": 4.65, "ballistic_conductance_1e15_S_m2": {"(001)": 0.397, "(100)": 0.249, "(010)": 0.392, "(110)": 0.316, "(101)": 0.347, "(011)": 0.364, "(111)": 0.345}}, "HSE06": {"rho_lambda_1e-16_ohm_m2": {"along a": 39.0, "along b": 18.4, "along c": 20.1, "mean": 23.1}, "mean_speed_1e5_m_s": 5.02, "ballistic_conductance_1e15_S_m2": {"(001)": 0.367, "(100)": 0.233, "(010)": 0.391, "(110)": 0.309, "(101)": 0.323, "(011)": 0.344, "(111)": 0.325}}, "r²SCAN with spin–orbit coupling": {"rho_lambda_1e-16_ohm_m2": {"along a": 44.0, "along b": 20.6, "along c": 20.7, "mean": 25.1}, "mean_speed_1e5_m_s": 4.2, "ballistic_conductance_1e15_S_m2": {"(001)": 0.34, "(100)": 0.209, "(010)": 0.348, "(110)": 0.279, "(101)": 0.302, "(011)": 0.329, "(111)": 0.305}}}, "at_0_K": {"Hall_coefficient_1e-10_m3_C": {"r²SCAN": {"equal_mean_free_paths": {"field along a": -3.82, "field along b": -6.68, "field along c": -2.4, "mean": -4.3}, "equal_relaxation_times": {"field along a": -4.04, "field along b": -3.61, "field along c": -2.06, "mean": -3.24}}}, "largest_change_of_a_component_with_finer_meshes_and_sheets_in_r²SCAN": {"equal_mean_free_paths": {"1e-10_m3_C": 0.011, "percent_of_the_largest_component": 0.2}, "equal_relaxation_times": {"1e-10_m3_C": 0.017, "percent_of_the_largest_component": 0.4}}}, "copper_calculated_likewise": {"Hall_coefficient_at_295_K_1e-10_m3_C": {"with_the_phonons'_scattering": {"r²SCAN": -0.399, "PBEsol": -0.389, "RPBE": -0.477}, "equal_mean_free_paths": {"r²SCAN": -0.357, "PBEsol": -0.358, "LAK": -0.35, "HSE06": -0.375}, "equal_relaxation_times": {"r²SCAN": -0.452, "PBEsol": -0.453, "LAK": -0.444, "HSE06": -0.472}}, "transverse_magnetoresistance_at_100_T_nm_percent": {"r²SCAN": 0.027, "PBEsol": 0.027, "LAK": 0.027, "HSE06": 0.028}}, "structure_in_r²SCAN": {"conventional_cell": {"lengths_A": [7.1714, 6.9303, 5.4199], "angles_deg": [90.0, 90.0, 90.0]}, "primitive_vectors_A": [[7.1714, 0.0, 0.0], [0.0, 6.9303, 0.0], [0.0, 0.0, 5.4199]], "fractional_sites": [["Lu", 0.0256, 0.25, 0.135], ["Lu", 0.4744, 0.75, 0.635], ["Lu", 0.9744, 0.75, 0.865], ["Lu", 0.5256, 0.25, 0.365], ["Pt", 0.1833, 0.0503, 0.5911], ["Pt", 0.3167, 0.9497, 0.0911], ["Pt", 0.8167, 0.5503, 0.4089], ["Pt", 0.6833, 0.4497, 0.9089], ["Pt", 0.8167, 0.9497, 0.4089], ["Pt", 0.6833, 0.0503, 0.9089], ["Pt", 0.1833, 0.4497, 0.5911], ["Pt", 0.3167, 0.5503, 0.0911], ["Si", 0.3808, 0.25, 0.8662], ["Si", 0.1192, 0.75, 0.3662], ["Si", 0.6192, 0.75, 0.1338], ["Si", 0.8808, 0.25, 0.6338]]}, "run_times": ["r²SCAN relaxation of the crystal, with a search for lower electronic states, in our DFT code (16 atoms): 327 s on 32 vCPUs (AMD EPYC).", "r²SCAN Fermi sheets at 295 K, with their orbits in a magnetic field, in our DFT code (16 atoms): 459 s on 16 vCPUs (Intel Xeon).", "r²SCAN Fermi sheets at 0 K, with their orbits in a magnetic field, in our DFT code, 2 runs (16 atoms): 72 to 431 s each on 16 vCPUs (Intel Xeon).", "PBEsol Fermi sheets at 295 K, with their orbits in a magnetic field, in our DFT code (16 atoms): 345 s on 16 vCPUs (AMD EPYC).", "LAK Fermi sheets at 295 K, with their orbits in a magnetic field, in our DFT code (16 atoms): 786 s on 16 vCPUs (Intel Xeon).", "HSE06 Fermi sheets at 295 K, with their orbits in a magnetic field, in our DFT code (16 atoms): 848 s on 16 vCPUs (AMD EPYC).", "r²SCAN with spin–orbit coupling Fermi sheets at 295 K, with their orbits in a magnetic field, in our DFT code (16 atoms): 511 s on 16 vCPUs (AMD EPYC)."]}